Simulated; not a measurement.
{"formula": "Rb3PdH5", "space_group": "P4/mbm", "property": "point defect", "of": {"defect": "interstitial Cu"}, "method": {"name": "HSE06 supercell at one k-point, with the atoms held where r²SCAN left them after a search in PBEsol, and corrected for its size", "program": "VASP 6.6.1, with our DFT code for the band gap and the permittivities, and pydefect 0.10.1 for the correction"}, "notes": ["Charges from +3 to −1 were calculated, in a supercell of 54 atoms whose images lie 9.8 Å apart. There, at one mean-value k-point, away from Γ, VASP relaxed 14 defect structures with PBEsol, and then, with r²SCAN, the best at each charge that the defect held. A relaxation stops, often at its first step in the second functional, once it is predicted to gain under 4 meV more in the first or 8 meV in the second, and that gain is counted. One that runs out of steps may have up to 50 meV left. The size correction (after Kumagai and Oba) uses a static permittivity of 7.9 to 8.9 by axis.", "VASP then ran HSE06 on five of the defect's structures and on the perfect cell, with the atoms held. Those are the states that were stable in r²SCAN or might become so, with any other spin that lay lowest in PBEsol but that neither of the two could hold, and the hybrid hasn't tested any other charge. The valence-band top is the perfect cell's highest level, moved by r²SCAN's step from its k-point to the true top, and the gap of 3.8 eV is HSE06's by our DFT code.", "Each charge's spin was chosen at a k-point that splits degenerate levels, and in PBEsol unless another came close there, so a higher one may be the true one. Only its likeliest places were calculated, so a lower one may have been missed. Only the nearest neighbours are listed, so longer bonds may be left out.", "The remaining notes are on the crystal's structure and ground state.", "The gap in r²SCAN is typically 20 to 30% too narrow, by our tests."], "caution": "Some of these results are doubtful; see the notes after them.", "structure": {"cell": {"a": 7.727, "c": 6.024}, "sites": [["Rb", "2a", 0, 0, 0], ["Rb", "4h", 0.1841, 0.6841, 0.5], ["Pd", "2d", 0, 0.5, 0], ["H", "2b", 0, 0, 0.5], ["H", "8k", 0.3922, 0.8922, 0.1911]], "relaxed_in": "r²SCAN", "starting_structure": "a measured one, of the deuterated compound, from the Crystallography Open Database"}, "values": {"host_band_gap_eV": 3.8, "stable_charges": [3, 1, 0, -1], "further_charges_may_be_stable": true, "transition_levels": [{"charges": "+3/+1", "above_valence_band_eV": 0.5, "below_conduction_band_eV": 3.3}, {"charges": "+1/0", "above_valence_band_eV": 3.0, "below_conduction_band_eV": 0.8}, {"charges": "0/-1", "above_valence_band_eV": 3.43, "below_conduction_band_eV": 0.37}]}, "ground_state": {"method": "r²SCAN", "program": "our DFT code", "energy_above_hull_meV_per_atom": 0, "magnetic_order": "none"}, "notes_on_the_results": {"notes": ["As the Fermi level rises through the gap, the defect's charge goes from +3 to +1, then 0, then −1. (+3/+1) lies 0.50 eV above the valence-band top and 3.30 eV below the conduction-band bottom. It takes more than one electron at once, but there the charge +2 lies 0.09 eV higher, so near that a negative U isn't shown. (+1/0) lies 3.00 eV above the valence-band top and 0.80 eV below the conduction-band bottom. (0/−1) lies 3.43 eV above the valence-band top and 0.37 eV below the conduction-band bottom.", "Counting from the valence-band top, the study from r²SCAN's energies, in the same gap, has (+3/+2) at 0.31 eV; (+2/+1) at 0.51 eV; (+1/0) at 2.79 eV; (0/−1) at 3.49 eV.", "At a charge of +1, it has 4 H at 1.73 to 1.77 Å, and 2 H atoms have moved 1.7 to 2.1 Å towards it. At a charge of 0, with one unpaired electron and 58% of the atoms' spin on two Pd, it has 4 H at 1.70 Å, and one H atom has moved 2.4 Å towards it. At a charge of +3, it has 4 H at 1.62 to 1.93 Å, and one H atom has moved 3.5 Å off its site. At a charge of −1, it has 2 H at 2.00 to 2.11 Å, and 2 H atoms have moved 0.8 to 0.9 Å off their sites.", "At a charge of +3 at least one starting structure didn't settle, or rearranged the whole cell, and is left out. Where Cu has a partly filled d or f shell, its levels are less sure, since its structures and spins come from semilocal functionals, and a hybrid too can misplace such a shell.", "In the study in r²SCAN, the last electron at a charge of −1 is bound hardly more deeply, if at all, than one that traps itself in the perfect crystal, which gains 0.57 eV with its self-interaction avoided. So it may belong or pass to the host, and that charge may not be stable. In such a compound of Pd, HSE06's gap may be too wide as well as too narrow, and the levels' depths err with it."], "on_the_method": {"known_error": "This sort of defect wasn't checked systematically, but donors' levels deeper than 0.1 eV were 0.3 eV from measured ones on average, and anion vacancies' 0.5 eV."}}, "run_times": {"this_property": ["Our DFT code, r²SCAN single point (18 atoms, 36 k-points): 14 s on 4 vCPUs (Intel Xeon).", "Our DFT code, HSE06 single point with band energies (18 atoms, 3×3×3 k-mesh, bands at 2 k-points): 23 s on 16 vCPUs (AMD EPYC).", "Our DFT code, r²SCAN single point with band energies (18 atoms, 54 k-points, bands at 4 k-points): 17 s on 4 vCPUs (Intel Xeon).", "Our DFT code, r²SCAN DFPT Γ-point phonons, permittivity and Born charges with their ground state (18 atoms, 36 k-points, further k-points of its own for the field's response): 17 s on 16 vCPUs (AMD EPYC).", "pydefect, finite-size charge corrections, 21 runs: 2 s each on 4 vCPUs (AMD EPYC), summing to 42 s.", "Its runs, timed or not, include those on the perfect crystal, and the semilocal search for the defect's structures."]}}